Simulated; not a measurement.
{"formula": "CsTa3O6(SeO3)2", "space_group": "P-3m1", "property": "relaxed structure and ground state", "method": {"name": "HSEsol", "program": "dft", "in_general": "The crystal is relaxed with density functional theory in a plane-wave PAW code, using HSEsol, a hybrid of PBEsol with a quarter of exact exchange at short range, with spin. DFT starts from a learned potential's guess (PET-MAD or PET-OMat) where that lies near the starting structure, and from the starting structure too where the guess goes far. A few collinear magnetic orders are tried wherever a moment survives, and the relaxation keeps the starting symmetry unless such an order lowers it. All this is at 0 K, for perfectly ordered crystals, without zero-point energy, spin–orbit coupling, a Hubbard U or long-range dispersion forces. Here r²SCAN relaxes each crystal first and searches its magnetic orders. HSEsol then relaxes it again on a coarser k-mesh, and its energy is corrected to the usual mesh by the change that r²SCAN shows between the two. In HSE06, where we tested it, that leaves an error of about 2 meV per atom in an insulator, and up to 20 in a metal. Where both functionals give a crystal no moments and a gap of over 0.15 eV, and r²SCAN shows that the coarser mesh displaces its structure, that is corrected in the same way.", "caveats": ["HSEsol keeps HSE06's screening length, which HSE06's authors chose partly by its agreement with 13 solids' measured band gaps, and this crystal may have been among them."]}, "values": {"volume_Å3_per_atom": 15.52, "density_g_per_cm3": 6.1, "formation_energy_eV_per_atom": -2.256, "band_gap_eV": 4.18, "least_direct_gap_eV": 4.18, "magnetic_order": "none"}, "structure": {"cell": {"a": 5.509, "c": 10.625}, "sites": [["Cs", "1a", 0, 0, 0], ["Ta", "1b", 0, 0, 0.5], ["Ta", "2d", "1/3", "2/3", 0.3016], ["Se", "2d", "1/3", "2/3", 0.7486], ["O", "6i", 0.1657, 0.8343, 0.3918], ["O", "6i", 0.4918, 0.5082, 0.8216]], "relaxed_in": "HSEsol", "starting_structure": "a measured one from the Crystallography Open Database", "before_relaxation": {"space_group": "P-3m1", "cell": {"a": 5.515, "c": 10.571}, "sites": [["Cs", "1a", 0, 0, 0], ["Ta", "1b", 0, 0, 0.5], ["Ta", "2d", "1/3", "2/3", 0.3004], ["Se", "2d", "1/3", "2/3", 0.7527], ["O", "6i", 0.166, 0.834, 0.3913], ["O", "6i", 0.4934, 0.5066, 0.8253]]}}, "measured": ["Measured at an unlisted temperature: a = 5.515 Å and c = 10.571 Å (Cao et al., Inorganic Chemistry, 2015; COD 4343180). The relaxed volume is 0.3% larger. In the measured cell, the relaxed fractional coordinates put every atom within 0.05 Å of its measured place."], "notes_on_the_results": {"notes": ["Relaxed CsTa₃O₆(SeO₃)₂: space group P-3m1, 18 atoms in the primitive cell, 15.52 Å³ per atom, 6.10 g/cm³", "Neighbours: Cs has 12 O at 3.35 Å. Ta1 has 6 O at 1.96 Å [TaO₆ octahedron]. Ta2 has 6 O (3 at 1.86 and 3 at 2.12 Å) [TaO₆ octahedron, uneven bonds, angles 86 to 96°]. Se has 3 O at 1.70 Å [SeO₃ trigonal pyramid]. O1 has 2 Ta at 1.86 and 1.96 Å (175° apart). O2 has 1 Se at 1.70 Å, 1 Ta at 2.12 Å (Se–O–Ta 115°) and 2 Cs at 3.35 Å. The shortest Ta–Ta distance is 3.82 Å.", "Formation energy: −2.256 eV per atom, from bcc Cs (space group Im-3m), bcc Ta (space group Im-3m), trigonal Se (space group P3_121) and O₂ molecules.", "Magnetism: no moments.", "r²SCAN had relaxed the crystal to 15.80 Å³ per atom.", "Band gap (HSEsol): 4.18 eV, direct, at Γ. On this structure r²SCAN's gap is 3.25 eV, and direct."]}, "run_times": {"this_calculation": ["r²SCAN single point, 4 runs (18 atoms): from 8 s (18 k-points) to 17 s (196 k-points) on 4 vCPUs (Intel Xeon), summing to 57 s.", "r²SCAN relaxation (18 atoms, 48 k-points, 6 steps): 15 s on 4 vCPUs (Intel Xeon).", "HSEsol relaxation (18 atoms, 18 k-points, 5 steps): 2.1 min on 16 vCPUs (AMD EPYC).", "r²SCAN single point with band energies (18 atoms, 48 k-points, bands at 51 k-points): 13 s on 16 vCPUs (AMD EPYC).", "r²SCAN single point with band energies (18 atoms, 48 k-points, bands at 3 k-points): 12 s on 4 vCPUs (Intel Xeon).", "HSEsol single point with band energies (18 atoms, 36 k-points, bands at 1 k-point): 57 s on 16 vCPUs (AMD EPYC).", "Together these used 59 vCPU-minutes."]}}